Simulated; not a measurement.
{"formula": "Y2Co2SnSiC", "space_group": "Cm", "property": "electric field gradients and quadrupole couplings", "method": {"name": "r²SCAN", "program": "dft", "known_error": "In our tests on 74 crystals, none a known magnet or with a U, 83 quadrupole couplings lay typically 10% from the measured ones, but small ones can be far off, and in four salts with nearly degenerate d orbitals Fe's Mössbauer splittings were mostly 1.6 to 3 times too large."}, "notes": ["The gradients are for atoms at rest. Vzz is the tensor's principal value of largest size. A coupling is the size of eQVzz/h, for the isotope's tabulated quadrupole moment Q (Stone, IAEA, INDC(NDS)-0833, 2021). A site's number counts its element's sites in the structure's order.", "Spin–orbit coupling is left out, which can move the gradients at and beside Sn. In our tests it moved some heavy elements' by next to nothing, and Bi's in Bi₂Se₃ by over half.", "At Y1, Y2, Sn, Si and C, a coarser mesh of k-points may change the gradient by up to a quarter, or by 0.04 × 10²¹ V/m² where it is small.", "The gradients are those of the magnetic state, whose order, uneven filling of the orbitals or slight distortion can give a site a gradient or an asymmetry that the structure's symmetry forbids. Where it makes a site's atoms differ, the largest is given. An NQR line leaves out the hyperfine field of that order, which would split it.", "The remaining notes are on the crystal's structure and ground state.", "r²SCAN puts the magnetic metals Cr, Fe and Co too low in energy beside many of their compounds, so one that has been made can seem unstable, most of all where that element is among its competing phases.", "r²SCAN can give a metal moments that are too large, or that the real one lacks, and can choose the wrong order."], "values": {"sites": {"Y1": {"Vzz_1e21_V_per_m2": -3.86, "asymmetry": 0.63}, "Y2": {"Vzz_1e21_V_per_m2": -1.21, "asymmetry": 0.77}, "Co1": {"Vzz_1e21_V_per_m2": 3.99, "asymmetry": 0.28, "Vzz_axis": "at 33° to its shortest bond (to C)", "isotope": "59Co", "quadrupole_coupling_size_MHz": 40.6, "highest_NQR_line_MHz": 8.62}, "Co2": {"Vzz_1e21_V_per_m2": 3.22, "asymmetry": 0.37, "Vzz_axis": "at 29° to its shortest bond (to C)", "isotope": "59Co", "quadrupole_coupling_size_MHz": 32.7, "highest_NQR_line_MHz": 6.91}, "Sn": {"Vzz_1e21_V_per_m2": 10.8, "asymmetry": 0.11}, "Si": {"Vzz_1e21_V_per_m2": 4.34, "asymmetry": 0.19}, "C": {"Vzz_1e21_V_per_m2": -3.01, "asymmetry": 0.41}}}, "structure": {"cell": {"a": 10.952, "b": 3.975, "c": 6.993, "beta": 128.89}, "sites": [["Y", "2a", 0, 0, 0], ["Y", "2a", 0.1156, 0, 0.5736], ["Co", "2a", 0.3558, 0, 0.1737], ["Co", "2a", 0.7323, 0, 0.3361], ["Sn", "2a", 0.3994, 0, 0.5806], ["Si", "2a", 0.7237, 0, 0.9968], ["C", "2a", 0.5489, 0, 0.272]], "relaxed_in": "r²SCAN", "starting_structure": "a calculated one from the Open Quantum Materials Database"}, "ground_state": {"method": "r²SCAN", "program": "dft", "energy_above_hull_meV_per_atom": 103, "magnetic_order": "antiferromagnetic"}, "notes_on_the_results": {"notes": ["By Löwdin's projections, Co1's d orbitals hold 7.86 electrons, and dxy + dx²−y² − (dxz + dyz)/2 − dz² is +0.23, with z along the axis of Vzz; Co2's d orbitals hold 7.86 electrons, and dxy + dx²−y² − (dxz + dyz)/2 − dz² is +0.28, with z along the axis of Vzz. These counts move charge from anions to cations, so they compare only between sites with like neighbours, and to about 0.03 electron. A positive imbalance makes Vzz more positive, but uneven p orbitals, which aren't counted, often outweigh it."]}, "run_times": {"this_property": ["r²SCAN single point with electric field gradients, 2 runs (28 atoms, spin-polarised): 2.4 min (108 k-points) and 6.1 min (210 k-points) on 16 vCPUs.", "r²SCAN single point (28 atoms, 216 k-points, spin-polarised): 11 min on 16 vCPUs (Intel Xeon).", "Together these used 5.2 vCPU-hours."]}}